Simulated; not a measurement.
{"material": "amorphous Hf₈₄Si₁₆ oxide", "family": "amorphous high-κ oxides", "design": {"base": "Hf", "second": "Si", "second_percent": 16, "third": null, "third_percent": 0, "fourth": null, "fourth_percent": 0, "nitrogen": 0}, "nominal_atomic_percent": {"Hf": 28.0, "O": 66.67, "Si": 5.33}, "method": "One cell of this glass, which learned potentials quenched from the melt and DFT then relaxed. One cell's values scatter about the glass's. Springs kept the hot anions from pairing. So fast a quench leaves more disorder than a real glass has, and the composition may really crystallise or unmix. VASP then calculated the cells in r²SCAN+rVV10 at one k-point, without spin. A cell counts as relaxed if no force is over 0.15 eV/Å. A learned potential proposes how the ions follow a strain or a field, and directions in which it slides are pinned. That can leave one cell's modulus a fifth too high. The moduli are Voigt's averages, an upper bound. Neighbours are counted within 1.32 times the cation's usual distance to its three nearest anions, and their means are over the cations. The mean bond length averages each kind of bond's median. The formation energy is from the elements' crystals and molecules, whose runs had their own cutoff and k-meshes, with no correction. The electrons' responses are plain r²SCAN's. The spectrum is of independent electrons on a finer mesh, with the empty bands raised by HSE06's shift. Tauc's line is fitted where α is 30,000 to 200,000 per cm, and no gap is given where it ends well below the cells' lowest transitions. The index is at 633 nm, from ε∞ in a finite field, with that spectrum's dispersion.", "check_against_measurements": {"summary": "Against measurements on dense films and bulk glasses of oxides and oxynitrides, this method's mean error, and its root-mean-square error in a change, were: density 1% low and 5% (45 cases); Young's modulus 18% low and 21% (29 cases); index 1% high and 3% (34 cases); dielectric constant κ 3% low and 37% (76 cases); Tauc gap 13% low and 23% (31 cases, and 1 with no value). Over amorphous materials of all sorts, they were 1% high and 2% for 50 bond lengths, and 1% high and 13% for 53 coordination numbers. No formation energy or thermal conductivity was compared.", "properties": {"density": {"bar": "met", "least_change_taken_as_resolved": "12%"}, "Young's modulus": {"bar": "missed, with an error in a change of 21% (23% among films), against a bar of 11% and 64% for predicting no change", "least_change_taken_as_resolved": "26%"}, "refractive index": {"bar": "missed, with an error in a change of 4.1% among films, against a bar of 3.5% and 19% for predicting no change", "least_change_taken_as_resolved": "7%"}, "dielectric constant κ": {"bar": "missed, with an error in a change of 37% (45% among films), against a bar of 15% and 90% for predicting no change", "least_change_taken_as_resolved": "57%"}, "Tauc gap": {"bar": "missed, with an error in a change of 23%, against a bar of 9% and 39% for predicting no change", "least_change_taken_as_resolved": "26%"}, "mean bond length": {"bar": "missed, with an error in a change of 2.7% among films, against a bar of 2% and 22% for predicting no change", "least_change_taken_as_resolved": "4%"}, "mean coordination number": {"bar": "missed, with an error in a change of 13% (15% among films), against a bar of 10% and 69% for predicting no change", "least_change_taken_as_resolved": "17%"}}}, "atoms_in_the_cell": {"Hf": 28, "O": 66, "Si": 5}, "density_g_per_cm3": 7.917, "youngs_modulus_gpa": 92.905, "mean_coordination": 5.818, "mean_bond_length_angstrom": 2.048, "formation_energy_ev_per_atom": -3.575, "static_dielectric_constant": 13.928, "refractive_index": 1.959, "tauc_gap_ev": 5.633, "bulk_modulus_gpa": 69.266, "shear_modulus_gpa": 36.392, "electronic_dielectric_constant": 3.736, "hse06_gap_between_levels_at_gamma_ev": 5.542, "failures": [], "structure_from_the_learned_potential": {"cubic_cell_side_angstrom": 10.946, "positions_angstrom": {"Hf": [[0.71, 2.395, 10.43], [0.139, 10.939, 4.109], [6.82, 10.034, 8.508], [0.019, 0.149, 8.016], [3.433, 8.338, 8.963], [0.875, 7.308, 3.522], [8.739, 9.328, 2.364], [9.206, 8.044, 9.312], [3.462, 5.427, 3.033], [8.742, 6.086, 3.453], [0.429, 3.93, 3.536], [2.143, 3.373, 7.558], [3.747, 4.828, 10.024], [6.378, 4.214, 4.738], [9.411, 2.796, 5.756], [4.137, 5.73, 6.62], [3.532, 2.152, 4.515], [9.061, 4.291, 0.382], [3.415, 8.578, 1.842], [5.251, 3.029, 1.414], [0.114, 5.678, 6.478], [0.43, 6.015, 9.7], [2.022, 8.994, 6.115], [5.954, 1.386, 6.34], [0.572, 9.446, 0.544], [6.639, 2.359, 9.651], [9.034, 0.298, 10.938], [7.923, 8.986, 5.614]], "O": [[0.283, 3.724, 5.656], [8.047, 8.561, 7.57], [0.898, 7.379, 5.687], [5.003, 6.54, 9.206], [9.393, 9.168, 0.365], [9.192, 9.95, 4.345], [1.934, 9.517, 8.132], [7.463, 7.699, 2.183], [6.259, 9.142, 4.578], [0.219, 0.267, 10.364], [0.509, 10.492, 6.15], [1.032, 1.807, 8.467], [2.348, 3.458, 9.778], [10.623, 5.685, 4.347], [7.272, 0.458, 10.03], [6.419, 5.19, 6.632], [0.091, 4.301, 10.808], [9.524, 2.31, 10.678], [9.107, 4.724, 6.886], [7.104, 8.349, 9.942], [2.302, 5.067, 6.262], [4.908, 3.064, 5.819], [3.954, 1.567, 1.788], [9.707, 1.398, 7.093], [6.796, 5.371, 2.764], [1.279, 9.28, 4.083], [7.552, 3.728, 8.639], [7.616, 6.262, 8.685], [4.948, 3.074, 10.302], [5.189, 3.278, 3.372], [1.46, 8.023, 1.598], [9.706, 4.475, 2.19], [6.628, 6.048, 0.235], [2.087, 0.896, 3.527], [9.411, 6.181, 10.543], [9.968, 7.635, 2.757], [10.609, 10.416, 2.167], [1.449, 5.484, 2.578], [4.706, 5.553, 4.691], [0.294, 8.113, 9.995], [3.951, 4.308, 8.055], [4.808, 6.971, 1.941], [4.028, 4.615, 1.181], [4.47, 9.875, 2.842], [3.348, 7.473, 7.054], [1.391, 2.076, 1.328], [3.726, 8.644, 10.866], [7.382, 2.51, 5.695], [5.025, 9.36, 8.415], [0.647, 4.669, 8.178], [7.171, 3.113, 0.649], [8.237, 7.127, 5.02], [5.067, 0.65, 4.659], [10.371, 1.995, 4.07], [8.378, 4.301, 4.436], [5.703, 1.225, 8.269], [2.44, 6.36, 9.761], [8.017, 0.062, 1.663], [3.746, 9.615, 5.442], [10.358, 6.874, 8.048], [2.489, 3.661, 3.733], [9.324, 10.17, 8.958], [2.96, 7.292, 3.544], [7.098, 10.678, 6.595], [2.58, 1.983, 6.188], [2.301, 10.473, 1.218]], "Si": [[6.5, 6.851, 9.743], [6.355, 6.601, 1.775], [7.696, 5.005, 7.632], [4.886, 9.962, 4.376], [2.444, 0.978, 1.911]]}}, "structure_relaxed_by_dft": {"cubic_cell_side_angstrom": 10.912, "positions_angstrom": {"Hf": [[0.706, 2.376, 10.366], [0.143, 10.904, 4.096], [6.764, 10.013, 8.495], [0.053, 0.104, 7.987], [3.35, 8.319, 8.936], [0.867, 7.272, 3.523], [8.678, 9.286, 2.382], [9.168, 8.014, 9.293], [3.472, 5.39, 3.059], [8.704, 6.053, 3.435], [0.422, 3.908, 3.535], [2.129, 3.354, 7.495], [3.74, 4.785, 9.984], [6.346, 4.214, 4.764], [9.383, 2.778, 5.744], [4.145, 5.742, 6.648], [3.538, 2.147, 4.455], [9.038, 4.265, 0.374], [3.383, 8.54, 1.87], [5.253, 3.053, 1.43], [0.126, 5.676, 6.462], [0.427, 5.987, 9.675], [2.07, 8.989, 6.037], [5.901, 1.395, 6.341], [0.57, 9.405, 0.552], [6.65, 2.337, 9.656], [9.025, 0.279, 0.013], [7.905, 8.961, 5.605]], "O": [[0.306, 3.696, 5.676], [8.006, 8.551, 7.558], [0.883, 7.394, 5.671], [4.973, 6.51, 9.068], [9.359, 9.116, 0.383], [9.197, 9.895, 4.357], [1.895, 9.536, 8.081], [7.459, 7.625, 2.13], [6.347, 9.168, 4.404], [0.241, 0.256, 10.319], [0.542, 10.462, 6.095], [0.99, 1.812, 8.402], [2.345, 3.425, 9.733], [10.58, 5.658, 4.354], [7.266, 0.442, 10.017], [6.404, 5.155, 6.655], [0.089, 4.274, 10.77], [9.488, 2.286, 10.623], [9.091, 4.7, 6.87], [7.052, 8.333, 9.92], [2.302, 5.091, 6.256], [4.879, 3.069, 5.785], [3.943, 1.599, 1.844], [9.666, 1.322, 7.025], [6.772, 5.311, 2.714], [1.334, 9.266, 4.03], [7.572, 3.752, 8.699], [7.606, 6.278, 8.649], [4.947, 3.054, 10.296], [5.07, 3.393, 3.371], [1.43, 7.979, 1.613], [9.683, 4.472, 2.187], [6.521, 6.014, 0.188], [2.065, 0.899, 3.517], [9.361, 6.155, 10.517], [9.923, 7.617, 2.783], [10.557, 10.377, 2.154], [1.452, 5.47, 2.585], [4.723, 5.594, 4.725], [0.306, 8.077, 9.962], [3.941, 4.26, 8.017], [4.787, 6.951, 1.972], [4.0, 4.612, 1.174], [4.473, 9.878, 2.774], [3.318, 7.492, 7.02], [1.384, 2.062, 1.307], [3.657, 8.545, 10.847], [7.35, 2.528, 5.775], [4.966, 9.336, 8.44], [0.637, 4.649, 8.159], [7.173, 3.105, 0.67], [8.163, 7.089, 5.006], [5.114, 0.694, 4.58], [10.338, 1.999, 4.05], [8.345, 4.258, 4.419], [5.706, 1.223, 8.275], [2.435, 6.316, 9.697], [7.98, 0.061, 1.678], [3.837, 9.603, 5.395], [10.325, 6.862, 8.023], [2.453, 3.659, 3.762], [9.303, 10.128, 8.94], [2.957, 7.264, 3.57], [6.967, 10.598, 6.546], [2.624, 1.941, 6.163], [2.299, 10.433, 1.217]], "Si": [[6.445, 6.844, 9.672], [6.318, 6.555, 1.745], [7.697, 4.987, 7.638], [4.944, 9.973, 4.293], [2.44, 0.975, 1.906]]}}, "run_times": ["melt and quench on the learned potential PET-MAD-S 1.6 (with VASP's single points, to correct its pressure), 6 runs (99 to 102 atoms): 6,690 to 10,860 s each on 4 vCPUs (AMD EPYC).", "r²SCAN+rVV10 relaxation in VASP, 6 runs (99 to 102 atoms): 252 to 539 s each on 16 vCPUs (AMD EPYC, Intel Xeon).", "r²SCAN response to a field in VASP, 4 runs (99 to 102 atoms): 1,582 to 2,140 s each on 16 vCPUs (AMD EPYC).", "r²SCAN+rVV10 force constants in VASP, 4 runs (99 to 102 atoms): 474 to 794 s each on 16 vCPUs (AMD EPYC, Intel Xeon).", "r²SCAN+rVV10 elastic constants in VASP, 6 runs (99 to 102 atoms): 864 to 1,486 s each on 16 vCPUs (AMD EPYC).", "HSE06 levels in VASP, 4 runs (99 to 102 atoms): 185 to 325 s each on 16 vCPUs (AMD EPYC, Intel Xeon).", "r²SCAN optical spectrum in VASP, 4 runs (99 to 102 atoms): 475 to 948 s each on 16 vCPUs (AMD EPYC, Intel Xeon)."]}